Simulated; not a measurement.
{"formula": "Rb3NaCu2F9", "space_group": "P-3m1", "property": "effective masses", "method": {"name": "r²SCAN without spin–orbit coupling or phonons, as the bare bands' conductivity masses, averaged over each edge's carriers at 300 K", "program": "The DFT code and BoltzTraP2 26.3.1"}, "notes": ["A carrier's mass is the harmonic mean over directions.", "The distance to the next band is the least at one k-point, among the states within 0.1 eV of the edge.", "The masses are averaged over magnetic domains.", "The moments are held in their order, which a real crystal may have lost at 300 K. Another order, even of nearly the same energy, can halve or double a heavy mass.", "Values are capped at 50 mₑ. A heavier mass is only rough, and the interpolation's noise can make it far too light.", "The remaining notes are on the crystal's structure and ground state.", "r²SCAN can choose the wrong magnetic order, or give one to a crystal that really has none."], "caution": "Some of these results are doubtful; see the notes after them.", "structure": {"cell": {"a": 5.83, "c": 7.197}, "sites": [["Rb", "1a", 0, 0, 0], ["Rb", "2d", "1/3", "2/3", 0.3443], ["Na", "1b", 0, 0, 0.5], ["Cu", "2d", "1/3", "2/3", 0.843], ["F", "3e", 0.5, 0, 0], ["F", "6i", 0.1779, 0.8221, 0.6903]], "relaxed_in": "r²SCAN", "starting_structure": "a calculated one from the Alexandria database"}, "values": {"electron_mass_mₑ": 24, "electron_masses_by_direction_mₑ": {"in the ab plane": 18, "along c": "over 50"}, "electron_density_of_states_mass_mₑ": 13, "effective_density_of_conduction_states_at_300_K_per_cm3": 1.2e+21, "distance_to_the_next_conduction_band_of_its_spin_eV": 0.0, "hole_mass_mₑ": 22, "hole_masses_by_direction_mₑ": {"in the ab plane": 17, "along c": "over 50"}, "hole_density_of_states_mass_mₑ": 13, "effective_density_of_valence_states_at_300_K_per_cm3": 1.1e+21, "distance_to_the_next_valence_band_of_its_spin_eV": 0.93}, "ground_state": {"method": "r²SCAN", "program": "dft", "energy_above_hull_meV_per_atom": 24, "magnetic_order": "antiferromagnetic"}, "notes_on_the_results": {"notes": ["Electrons: 18.3 mₑ in the ab plane and 67 along c, with a harmonic mean of 24.2. Their density-of-states mass, with all bands and valleys, is 13.0 mₑ. At the edge's own wavevector, the next band of its spin lies 0.36 eV higher. Among the states within 0.1 eV of the edge, that vertical distance falls to zero.", "Holes: 16.9 mₑ in the ab plane and 57 along c, with a harmonic mean of 22.1. Their density-of-states mass, with all bands and valleys, is 12.6 mₑ. At the edge's own wavevector, the next band of its spin lies 1.03 eV lower. Among the states within 0.1 eV of the edge, that vertical distance falls to about 0.93 eV.", "The gap of these bands, 0.58 eV, is well under HSE06's, 0.98, but HSE06 can overstate the gaps of such compounds, so either may be the nearer.", "The real crystal may be a metal, without these band edges.", "The magnetic cell is twice as large as the crystal's primitive cell. That folds the bands, so the next band can be the same one, brought from another wavevector.", "The remaining notes are on the crystal's structure and ground state.", "In its magnetic order, a distortion strains the crystal by up to 1.8% and shifts atoms by up to 0.05 Å, which is averaged out in the structure that is given.", "Without a U, the gap in r²SCAN of a compound with moments on an open d shell can be several times too narrow."], "on_the_method": {"known_error": "We have no test on magnets or on bands as narrow as its electrons' and holes', whose masses depend strongly on the functional, and whose real carriers often hop as small polarons."}}, "run_times": {"this_property": ["r²SCAN single point with band energies, 4 runs (30 atoms, 90 k-points, spin-polarised): from 36 s (bands at 39 k-points) to 3.4 min (bands at 178 k-points) on 16 vCPUs, summing to 8.9 min.", "BoltzTraP2, band interpolation and Boltzmann transport (30 atoms, 8 bands, 177 irreducible k-points): 2 s on 4 vCPUs (AMD EPYC).", "Together these used 2.4 vCPU-hours."]}}